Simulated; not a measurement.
{"formula": "Ba4TiN4", "space_group": "P-1", "property": "point defect", "of": {"defect": "N vacancy", "site": ["N", "2i", 0.0755, 0.6388, 0.1373]}, "method": {"name": "HSE06 supercell at one k-point, with the atoms held where r²SCAN left them after a search in PBEsol, and corrected for its size", "program": "VASP 6.6.1, with our DFT code for the band gap and the permittivities, and pydefect 0.10.1 for the correction", "known_error": "Seven anion vacancies' levels were 0.5 eV from measured ones on average."}, "notes": ["Charges from +3 to +1 were calculated, in a supercell of 54 atoms whose images lie 10.7 Å apart. There, at one mean-value k-point, away from Γ, VASP relaxed six defect structures with PBEsol, and then, with r²SCAN, the best at each charge that the defect held. A relaxation stops, often at its first step in the second functional, once it is predicted to gain under 4 meV more in the first or 8 meV in the second, and that gain is counted. One that runs out of steps may have up to 50 meV left. The size correction (after Kumagai and Oba) uses a static permittivity of 21 to 31 by axis. Of three sites it is on the one that is lowest at a charge of +3, by 0.14 and 0.31 eV in PBEsol. Its other charges were started only there, and on another site its levels may differ. Of the four sites that N has, only three were calculated.", "A shallow level's depth isn't the hybrid's own, since the model takes its mass and permittivity from the study in r²SCAN.", "The remaining notes are on the crystal's structure and ground state.", "The gap in r²SCAN is typically 20 to 30% too narrow, by our tests."], "caution": "Some of these results are doubtful; see the notes after them.", "structure": {"cell": {"a": 6.716, "b": 6.79, "c": 9.646, "alpha": 72.2, "beta": 79.42, "gamma": 66}, "sites": [["Ba", "2i", 0.2114, 0.005, 0.0617], ["Ba", "2i", 0.2471, 0.7304, 0.4604], ["Ba", "2i", 0.2697, 0.0766, 0.6542], ["Ba", "2i", 0.2914, 0.5245, 0.8797], ["Ti", "2i", 0.2312, 0.3381, 0.2562], ["N", "2i", 0.035, 0.1746, 0.3177], ["N", "2i", 0.0755, 0.6388, 0.1373], ["N", "2i", 0.4004, 0.3141, 0.4113], ["N", "2i", 0.4591, 0.1807, 0.1267]], "relaxed_in": "r²SCAN", "starting_structure": "a calculated one from the Materials Project"}, "values": {"host_band_gap_eV": 1.67, "stable_charges": [2, 1, 0], "further_charges_may_be_stable": true, "transition_levels": [{"charges": "+2/+1", "above_valence_band_eV": 0.61, "below_conduction_band_eV": 1.06}, {"charges": "+1/0", "above_valence_band_eV": 1.66, "below_conduction_band_eV": 0.01, "kind": "shallow donor"}]}, "ground_state": {"method": "r²SCAN", "program": "our DFT code", "energy_above_hull_meV_per_atom": 44, "magnetic_order": "none"}, "notes_on_the_results": {"notes": ["VASP then ran HSE06 on three of the defect's structures and on the perfect cell, with the atoms held. Those are the states that were stable in r²SCAN or might become so, and the hybrid hasn't tested any other charge. The valence-band top is the perfect cell's highest level, moved by r²SCAN's step from its k-point to the true top, and the gap of 1.7 eV is HSE06's by our DFT code.", "As the Fermi level rises through the gap, the defect's charge goes from +2 to +1, then 0. (+2/+1) lies 0.61 eV above the valence-band top and 1.06 eV below the conduction-band bottom. (+1/0) is shallow: no supercell had that charge, and a hydrogen-like model with a calculated band mass of 0.76 free-electron masses binds it by roughly 0.015 eV. No negative state was found to be stable in the gap.", "Counting from the valence-band top, the study from r²SCAN's energies, in the same gap, has (+2/+1) at 0.70 eV; (+1/0) shallow, about 0.015 eV from the conduction-band bottom by a hydrogen-like model.", "At a charge of +2, with one unpaired electron and 52% of the atoms' spin on one Ti, its nearest Ti (at first 1.96 Å away) moves about 0.05 Å outwards. At a charge of +1, its nearest Ti (at first 1.96 Å away) moves about 0.15 Å outwards.", "No run was made at a charge of 0, so a deeper state there isn't ruled out. No run was made at a negative charge, since the search stops where PBEsol shows no level of the defect's own for more electrons, so such a state isn't ruled out."]}, "run_times": {"this_property": ["Our DFT code, r²SCAN single point (18 atoms, 24 k-points): 18 s on 4 vCPUs (Intel Xeon).", "Our DFT code, HSE06 single point with band energies (18 atoms, 48 k-points, bands at 1 k-point): 2.6 min on 32 vCPUs (Intel Xeon).", "Our DFT code, r²SCAN single point with band energies (18 atoms, 60 k-points, bands at 4 k-points): 10 s on 16 vCPUs (Intel Xeon).", "Our DFT code, r²SCAN DFPT Γ-point phonons, permittivity and Born charges with their ground state (18 atoms, 75 k-points, further k-points of its own for the field's response): 91 s on 16 vCPUs (AMD EPYC).", "pydefect, finite-size charge corrections, 12 runs: 1 to 4 s each on 4 vCPUs, summing to 34 s.", "Its runs, timed or not, include those on the perfect crystal, and the semilocal search for the defect's structures."]}}